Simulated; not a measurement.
{"formula": "(NH4)2MoS4", "space_group": "Pnma", "property": "spin–orbit splittings at the band edges", "method": {"name": "r²SCAN with spin–orbit coupling", "program": "dft", "known_error": "In our tests on 11 semiconductors with no atom heavier than tellurium, r²SCAN's split-off energies were typically 5% under the measured ones (in Carrier and Wei, arXiv:cond-mat/0403409), while its gaps are usually too narrow, and its spin splittings have had only one test against measurement (Sakano et al., arXiv:1205.3005)."}, "notes": ["The bands, and so the gap, were made self-consistent with spin–orbit coupling, with no atom moved.", "The crystal has an inversion, which with time reversal keeps every level twofold, so no band's spins are split."], "caution": "The crystal's structure or ground state is in some doubt; see the notes after the results.", "structure": {"cell": {"a": 9.54, "b": 6.984, "c": 12.017}, "sites": [["N", "4c", 0.0595, 0.25, 0.1563], ["N", "4c", 0.3283, 0.25, 0.8865], ["H", "4c", -0.0081, 0.25, 0.2222], ["H", "4c", 0.2235, 0.25, 0.8672], ["H", "4c", 0.3866, 0.25, 0.8143], ["H", "4c", 0.5034, 0.25, 0.417], ["H", "8d", 0.1227, 0.1308, 0.1593], ["H", "8d", 0.1485, 0.6301, 0.4326], ["Mo", "4c", 0.2411, 0.25, 0.5684], ["S", "4c", 0.2216, 0.25, 0.3885], ["S", "4c", 0.465, 0.25, 0.6166], ["S", "8d", 0.1383, 0.5036, 0.6359]], "relaxed_in": "r²SCAN+rVV10", "starting_structure": "a measured one from the Crystallography Open Database"}, "values": {"r²SCAN_gap_without_the_coupling_eV": 1.72, "r²SCAN_gap_with_the_coupling_eV": 1.72, "valence_top_at": "Γ", "conduction_bottom_at": "Γ", "valence_spin_splitting_meV": 0, "valence_spin_splitting_coefficient_α_eV_Å": 0, "conduction_spin_splitting_meV": 0, "conduction_spin_splitting_coefficient_α_eV_Å": 0}, "ground_state": {"method": "r²SCAN+rVV10", "program": "dft", "energy_above_hull_meV_per_atom": 22, "magnetic_order": "none"}, "notes_on_the_results": {"notes": ["Without the coupling, neither edge is a threefold level that lies clear of the other bands, so no split-off energy is given.", "The remaining notes are on the crystal's structure and ground state.", "In our tests on crystals of molecules, so narrow a gap in r²SCAN+rVV10 was typically 25 to 40% narrower than HSE06's."]}, "run_times": {"this_property": ["r²SCAN single point (60 atoms, 12 k-points): 17 s on 4 vCPUs (Intel Xeon).", "r²SCAN single point (60 atoms, 48 k-points): 19 s on 16 vCPUs (Intel Xeon).", "r²SCAN single point with band energies, 2 runs (60 atoms, 12 k-points): 10 s (bands at 4 k-points) and 21 s (bands at 44 k-points) on 16 vCPUs (Intel Xeon).", "r²SCAN+SOC single point with band energies (60 atoms, 12 k-points, with a search for the band edges over many further k-points): 37 s on 16 vCPUs (Intel Xeon).", "Together these used 24 vCPU-minutes."]}}